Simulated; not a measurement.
{"formula": "BaEu2Si3O10", "space_group": "P2_1/m", "property": "orbital make-up of the electronic states", "method": {"name": "r²SCAN, with Löwdin's projections of the states", "program": "our DFT code", "known_error": "In our tests on 61 crystals, our DFT code and VASP agreed within 0.05 eV on a centre and 1 point on a share nine times in ten, but another choice of orbitals often changes a share by 10 to 60% of itself, and typically moves a centre by 0.1 eV, or by 0.3 for an early metal's d and 0.7 for a metal's p."}, "notes": ["Our DFT code projects the states on free atoms' orbitals, made orthogonal by Löwdin's method, and our own script averages over energy, so counts and shares are approximate.", "A shell's centre is the mean energy of the middle 80% of its filled states, over all its element's atoms, and its marks are the means around their 10% and 90% points. Its count includes its share of the bonds, so a formally empty shell has one too.", "What a shell has below the lowest energy that is counted, as in the 2s bands of N, O and F, is left out, so its count can be short.", "Energies are from the valence-band top, and states are counted down to −12 eV, or −17 for Ba 5p. A shell may have gaps between its marks, so its centre is a mean and needn't be a level. Weight in a distant band can pull a mark far out, and the centre too.", "The shares of the highest filled and the lowest empty state are means over any states that are degenerate with them. Those within 0.3 eV can differ, since a flatter band nearby can outweigh that state.", "The rest of the states lies in shells that aren't named, such as most elements' outer s, or in no orbital, as between the atoms. Most metals' empty p shells aren't projected on, so their neighbours' counts and shares take in part of that weight.", "The empty d shell of Ba is projected on for the shares, and not for the counts.", "The d shells of Ba and Eu are wide enough to take in part of the neighbours' states, so their weight in the filled states can be too high.", "These states are calculated without spin–orbit coupling, which would split Ba 5p and Eu 4f.", "The remaining notes are on the crystal's structure and ground state.", "r²SCAN puts Eu's filled 4f levels too high, which narrows the gap of a compound of divalent Eu or closes it, and its volume can be 5% too small. It also binds trivalent Eu too weakly, by about 0.6 eV for each Eu atom beyond its usual error, in our test against measurement.", "Beside the open 4f shell of trivalent Ce, Eu or Yb, the gap in r²SCAN usually opens at the 4f levels, and was 4 to 8 times too narrow in our tests on five oxides.", "r²SCAN can choose the wrong magnetic order, or give one to a crystal that really has none."], "caution": "The crystal's structure or ground state is in some doubt; see the notes after the results.", "values": {"filled_shells": {"Ba 5p": {"electrons_per_atom": 5.9, "centre_eV": -10.76, "lower_mark_eV": -10.9, "upper_mark_eV": -9.9}, "Eu 5d": {"electrons_per_atom": 1.1, "centre_eV": -3.2, "lower_mark_eV": -5.3, "upper_mark_eV": -1.4}, "Eu 4f": {"electrons_per_atom": 6.2, "centre_eV": -0.91, "lower_mark_eV": -1.9, "upper_mark_eV": -0.2}, "Si 3p": {"electrons_per_atom": 0.9, "centre_eV": -4.37, "lower_mark_eV": -6.8, "upper_mark_eV": -2.3}, "O 2p": {"electrons_per_atom": 5.1, "centre_eV": -2.69, "lower_mark_eV": -5.6, "upper_mark_eV": -0.9}}, "shares_within_0.3_eV_of_the_valence_band_top_percent": {"Eu 4f": 67, "O 2p": 30, "the rest": 2}, "shares_within_0.3_eV_of_the_conduction_band_bottom_percent": {"Eu 4f": 86, "O 2p": 11, "Eu 5d": 1, "the rest": 2}, "shares_of_the_highest_filled_state_percent": {"Eu 4f": 51, "O 2p": 47, "the rest": 2}, "shares_of_the_lowest_empty_state_percent": {"Eu 4f": 93, "O 2p": 4, "Eu 5d": 1, "the rest": 2}, "other_spins_edge_below_the_valence_band_top_eV": 0.47, "other_spins_edge_above_the_conduction_band_bottom_eV": 3.77, "top_and_bottom_have_opposite_spins": false}, "structure": {"cell": {"a": 5.51, "b": 12.16, "c": 6.94, "beta": 106.08}, "sites": [["Ba", "2e", 0.2336, 0.25, 0.4886], ["Eu", "4f", 0.1667, 0.5963, 0.1849], ["Si", "2e", 0.4109, 0.25, 0.0159], ["Si", "4f", 0.3051, 0.5637, 0.7108], ["O", "2e", 0.1238, 0.25, 0.8738], ["O", "2e", 0.6146, 0.25, 0.8877], ["O", "4f", 0.1054, 0.5559, 0.8467], ["O", "4f", 0.1702, 0.6262, 0.5038], ["O", "4f", 0.4185, 0.0549, 0.6825], ["O", "4f", 0.4495, 0.1416, 0.1647]], "relaxed_in": "r²SCAN", "starting_structure": "a guess, made by putting other elements into another crystal's structure, and relaxing or resizing it with learned potentials"}, "ground_state": {"method": "r²SCAN", "program": "our DFT code", "energy_above_hull_meV_per_atom": 8, "magnetic_order": "ferromagnetic", "kind_of_order_is_decided_in_this_method": false}, "notes_on_the_results": {"notes": ["The highest energy at which Ba 5p holds most of the states is −10.62 eV, and the next band begins 2.45 eV above that.", "The remaining notes are on the crystal's structure and ground state.", "Its Eu has a moment of about 6 μB, which marks it as trivalent, or nearly so. The real trivalent ion has no moment in its ground state, since its orbital moment, which is left out here, cancels its spin. r²SCAN also puts its one empty majority-spin 4f level at or just above the Fermi level, which closes any real gap or makes it far too narrow.", "The magnetic order is undecided, since the lowest states are too close to rank with confidence.", "The gap depends on the order: in r²SCAN and on the same k-points, another state, with opposed spins and no net moment, has a gap that is 0.06 eV wider."]}, "run_times": {"this_property": ["Our DFT code, r²SCAN single point with density of states, 2 runs (32 atoms, 90 k-points, 495-point k-mesh for the density of states, spin-polarised): 5.3 to 5.8 min each on 16 vCPUs (Intel Xeon).", "Of these, the runs added for the analysis of the shells (methods run: r²SCAN) used 84 vCPU-minutes.", "Of these, the runs added for the analysis of the band edges (methods run: r²SCAN) used 93 vCPU-minutes.", "A calculation may also rest on runs that weren't added for it."]}}